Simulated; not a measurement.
{"formula": "Pt", "space_group": "Fm-3m", "property": "the elastic constants, and the bulk, shear and Young's moduli, in HSE06", "method": {"name": "small strains in HSE06, starting from the crystal as relaxed in HSE06", "program": "dft", "run_in": "HSE06", "in_general": "The crystal is relaxed in HSE06, with D3 dispersion if its ground state is in HSE06+D3 or has layers, chains or molecules, and strained slightly along each independent direction, in its magnetic order. Each cell's atoms are relaxed on a coarse k-mesh, and r²SCAN's change of stress on a fine one corrects for that, except in magnetic, correlated or nearly gapless insulators. The moduli are Hill's means at 0 K. The DFT code relaxes the crystal and each strained cell's atoms, and gives the stresses. Our own scripts combine them and fit the constants."}, "caution": "Some of these results are doubtful; see the notes after them.", "values": {"bulk_modulus_in_HSE06_in_GPa": null, "shear_modulus_in_HSE06_in_GPa": null, "Young's_modulus_in_HSE06_in_GPa": null}, "structure": {"cell": {"a": 3.934}, "sites": [["Pt", "4a", 0, 0, 0]], "relaxed_in": "HSE06", "starting_structure": "a measured one from the Crystallography Open Database"}, "notes_on_the_results": {"notes": ["There are no reliable elastic constants in HSE06. A strained cell lies 0.9 meV per atom higher than it would if its stress were linear in the strain, so the stresses give no reliable elastic constants. That can happen where a strain lets an open shell's orbitals or spins settle into another state, or where the crystal is near an instability.", "A linear fit to the stresses all the same gives, in GPa, C₁₁ = 340, C₁₂ = 222, C₄₄ = 84.5 (atoms relaxed under strains of about 2%). Hill's mean of those gives a bulk modulus of 261 GPa and a shear modulus of 73.1 GPa. These numbers may be far off, and don't count as results."]}, "run_times": {"this_calculation": ["r²SCAN relaxation in a fixed cell for the elastic constants, 2 runs (1 atom, 29×29×29 k-mesh, spin-polarised, 1 step): 34 to 37 s each on 4 vCPUs (Intel Xeon).", "r²SCAN relaxation in a fixed cell for the elastic constants, 4 runs (1 atom, 29×29×29 k-mesh, spin-polarised, 1 step): 21 to 25 s each on 16 vCPUs (AMD EPYC), summing to 91 s.", "HSE06 relaxation in a fixed cell for the elastic constants, 3 runs (1 atom, 14×14×14 k-mesh, spin-polarised, 1 step): 67 s to 2.1 min each on 16 vCPUs, summing to 5.3 min.", "r²SCAN single point for the elastic constants, 16 runs (1 atom, spin-polarised): from 4 s (14×14×14 k-mesh) to 2.1 min (29×29×29 k-mesh) on 4 vCPUs, summing to 9.8 min.", "HSE06 single point for the elastic constants, 2 runs (1 atom, 16×16×16 k-mesh, spin-polarised): 6.5 to 7.2 min each on 16 vCPUs (AMD EPYC).", "Together these used 6.2 vCPU-hours."]}}